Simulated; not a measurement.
{"formula": "La3TlC", "space_group": "Pm-3m", "property": "surface energy and work function", "of": {"face": "(1 1 1)", "termination": "half a plane of C, with La3Tl at 1.51 Å beneath it as cut"}, "method": {"name": "r²SCAN on a slab", "program": "dft", "known_error": "In our r²SCAN tests, work functions were 0.2 eV too low on average and up to 0.7 (37 faces of 16 crystals), and five elements' mean surface energies within 21% of measurement; compounds' are untested."}, "notes": ["The surface stress is rough: in our test on one face of a metal, it went from 0.8 to 1.9 N/m with the mesh and the thickness.", "The cut leaves half of one plane on each side, and a face that ends in a whole plane can have very different values.", "The cut breaks 12.6 La–La (3.71 Å), 12.6 La–Tl (3.71 Å) and 6.3 La–C (2.62 Å) bonds per nm², for the two new faces together.", "The slab is bare and stoichiometric. A learned potential (PET-OMat) chose its cut and starting positions, from which r²SCAN relaxed it, with its middle held. A reconstruction may have been missed, and no other thickness was tried.", "The values leave out spin–orbit coupling."], "caution": "Some of these results are doubtful; see the notes after them.", "values": {"surface_energy_J_per_m2": 0.94, "work_function_eV": 2.9, "tensile_surface_stress_averaged_over_directions_N_per_m": 0.9, "outer_atoms_move_out_from_slab_middle_A": {"C": -2.08}}, "structure": {"cell": {"a": 5.244}, "sites": [["La", "3c", 0, 0.5, 0.5], ["Tl", "1a", 0, 0, 0], ["C", "1b", 0.5, 0.5, 0.5]], "relaxed_in": "r²SCAN", "starting_structure": "a calculated one from the Materials Project", "slab": {"atoms": 50, "thickness_A": 15.1, "surface_cell": {"a": 7.42, "b": 12.84, "gamma": 90.0}}}, "ground_state": {"method": "r²SCAN", "program": "dft", "energy_above_hull_meV_per_atom": 0, "magnetic_order": "none"}, "notes_on_the_results": {"notes": ["Relaxing forms new Tl–C bonds of 2.47 Å.", "It moves C atoms by up to 2.1 Å, so the values are of a face that has rearranged, and may no longer end as it was cut.", "Another cut of this face gives 0.95 J/m², as the mean of its two sides."]}, "run_times": {"this_property": ["The learned potential PET-OMat, first guess at the structure, which DFT may not use (5 atoms): 7 s on 4 vCPUs (AMD EPYC).", "The learned potential PET-OMat, screening and relaxations of candidate slabs, 3 runs (at most 112 atoms): from 41 s (1 face) to 3.2 min (7 faces) on 16 vCPUs (AMD EPYC), summing to 4.5 min.", "r²SCAN relaxation in a fixed cell, 4 runs (cell with vacuum): from 20 s (15 atoms, 49 k-points, 5 steps) to 69 s (50 atoms, 15 k-points, 6 steps) on 16 vCPUs (AMD EPYC), summing to 2.7 min.", "r²SCAN single point, 5 runs: from 18 s (15 atoms, 121 k-points, cell with vacuum) to 88 s (50 atoms, 40 k-points, cell with vacuum) on 16 vCPUs (AMD EPYC), summing to 4.2 min.", "r²SCAN single point, 3 runs (5 atoms): from 18 s (1,573 k-points) to 50 s (1,584 k-points) on 4 vCPUs (AMD EPYC), summing to 1.9 min.", "Together these used 3.2 vCPU-hours.", "These runs were for 4 cuts of its faces together."]}}